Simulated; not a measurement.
{"formula": "Ga2O3", "space_group": "C2/m", "property": "point defect", "of": {"defect": "Bi on Ga's site", "site": ["Ga", "4i", 0.3413, 0, 0.1855]}, "method": {"name": "r²SCAN supercell at one k-point, searched from several starting structures in PBEsol, corrected for its size, and set against HSE06's band edges, with the energies of the states that are stable or nearly so from a larger supercell of 160 atoms", "program": "VASP 6.6.1, with our DFT code for the band edges and the permittivity, and pydefect 0.10.1 for the correction", "known_error": "This sort of defect wasn't checked systematically, but donors' levels deeper than 0.1 eV were 0.4 eV from measured ones on average, and anion vacancies' 0.6 eV; formation energies were 0.5 eV off for Schottky and Frenkel pairs, nearly all in halides, and a like calculation of neutral oxygen vacancies was 0.8 eV off; those tests had no larger supercell."}, "notes": ["Only the nearest neighbours are listed, so longer bonds may be left out. An element's sites are numbered in the order in which the structure lists them. HSE06 often makes so wide a gap too narrow, by a few tenths of an eV or, in the widest, by over 2 eV, so levels may lie further from one edge or both than is given, and one just inside the true gap may be missed. The edges' error also passes into the formation energies of charged states, and of those with a shallow or localised carrier.", "The remaining notes are on the crystal's structure and ground state.", "The gap in r²SCAN is typically 20 to 30% too narrow, by our tests."], "structure": {"cell": {"a": 12.255, "b": 3.039, "c": 5.808, "beta": 103.81}, "sites": [["Ga", "4i", 0.0905, 0, 0.2948], ["Ga", "4i", 0.3413, 0, 0.1855], ["O", "4i", 0.1642, 0, 0.6092], ["O", "4i", 0.1733, 0, 0.0635], ["O", "4i", 0.4963, 0, 0.7562]], "relaxed_in": "r²SCAN", "starting_structure": "a measured one from the Crystallography Open Database"}, "values": {"host_band_gap_eV": 4.18, "stable_charges": [2, 1, 0], "further_charges_may_be_stable": true, "transition_levels": [{"charges": "+2/+1", "above_valence_band_eV": 1.81, "below_conduction_band_eV": 2.37}, {"charges": "+1/0", "above_valence_band_eV": 2.11, "below_conduction_band_eV": 2.07}], "formation_energy_with_fermi_level_at_valence_band_top_eV": {"+2": -1.98, "+1": -0.17, "0": 1.94}, "formation_energy_with_fermi_level_in_mid_gap_eV": 1.92, "growth_for_these_energies": {"favours_the_defect": "most", "chemical_potentials_from_elements_at_0_K_eV": {"Bi": -1.72, "Ga": -3.57}, "in_equilibrium_with": ["solid Bi₂Ga₄O₉ from the Materials Project"]}, "unpaired_electrons": {"+2": 0, "+1": 1, "0": 0}, "capture_of_a_carrier": {"charge_before": 0, "captures": "hole", "zero_phonon_line_eV": 2.11, "relaxation_energy_eV": 0.87, "mean_phonon_energy_meV": 65, "huang_rhys_factor": 13.4, "classical_barrier_to_nonradiative_capture_eV": 0.44, "emission_peak_if_radiative_eV": 1.24, "emission_width_at_300_K_eV": 0.61}}, "ground_state": {"method": "r²SCAN", "program": "our DFT code", "energy_above_hull_meV_per_atom": 0, "magnetic_order": "none"}, "notes_on_the_results": {"notes": ["Charges from +2 to 0 were calculated, in a supercell of 80 atoms whose images lie 9.5 Å apart. There, at one mean-value k-point, away from Γ, VASP relaxed 29 defect structures with PBEsol, and then, with r²SCAN, the best at each charge that the defect held. A relaxation stops, often at its first step in the second functional, once it is predicted to gain under 4 meV more in the first or 8 meV in the second, and that gain is counted. One that runs out of steps may have up to 50 meV left. The size correction (after Kumagai and Oba) uses a static permittivity of 10.0 to 12.4 by axis. Each of two sites of Ga had its own search through the charges. The numbers here are for the site Ga2, on which the defect costs least in r²SCAN, to within 0.05 eV, at a charge of 0.", "Aligned by the mean electrostatic potential, HSE06's valence-band top lies 0.85 eV below r²SCAN's, and its conduction-band bottom 0.33 eV above r²SCAN's, whose gap is 3.00 eV with the supercell's settings. Unless it is said below, a deep level stays put while those edges move, so its depth changes by that edge's shift.", "With r²SCAN, VASP also relaxed the states that are stable or nearly so in a larger supercell, of 160 atoms whose images lie 12.2 Å apart, and corrected them likewise. That changed their energies by +0.02 eV at +2, 0.00 eV at +1 and −0.04 eV at 0. The results include those changes, while the structures, the relaxation that follows a capture and any other state's energy are the first cell's. Counting from the valence-band top, the first cell alone gave (+2/+1) at 1.83 eV; (+1/0) at 2.15 eV.", "At a charge of +2, it has 6 O at 2.07 to 2.13 Å, where Ga had 6 O at 1.94 to 2.08 Å. At a charge of +1, with one unpaired electron and 90% of the atoms' spin on six O and one Bi, it has 6 O at 2.16 to 2.26 Å, where Ga had 6 O at 1.94 to 2.08 Å. At a charge of 0, it has 6 O at 2.23 to 2.35 Å, where Ga had 6 O at 1.94 to 2.08 Å.", "At a charge of 0 the defect can capture a hole from the valence-band top, which frees 2.11 eV. The atoms then move, by 1.5 amu^½ Å in mass-weighted distance, and give 0.87 eV to phonons, so the emission peaks at 1.24 eV. Of that relaxation, 0.34 eV is the correction for the cell's size, mostly for the ions' polarisation beyond it. The motion and its forces are only those within the cell. By the forces that set off that motion, the phonons' mean energy is 65 meV, and so the Huang–Rhys factor is 13. That makes the band 0.56 eV wide at half its height in the cold, and 0.61 eV at 300 K. The two states' parabolas cross 0.44 eV up, which is the classical barrier to capture without light. Any error in HSE06's gap passes into these energies. Stiff modes rule the phonons' mean energy, so the Huang–Rhys factor is a lower bound. The hole is taken from its band's edge, though by this method it first traps itself in this crystal, by 0.67 eV, which would lower the zero-phonon line by as much. In our tests in GaN, this method's emission peaks were 0.15 to 0.9 eV too low.", "Spin–orbit coupling is left out, and could move a level in the 6p shell of Bi by half an eV or more, though hardly one in its 6s shell. No run was made at a negative charge, since the search stops where PBEsol shows no level of the defect's own for more electrons, so such a state isn't ruled out.", "The levels on the other site are only for information, and are from r²SCAN's energies in the first supercell, counted from HSE06's valence-band top. On Ga1 it costs 0.55 eV more in mid-gap, and has (+2/+1) at 1.35 eV; (+1/0) at 2.13 eV.", "O₂ is taken as no richer than at 1000 K and 1 bar, and all else is at 0 K. With the Fermi level less than 0.99 eV above the valence-band top its energy is below zero, so it would form until it had pushed the Fermi level back.", "The functionals r²SCAN, HSE06 and DD-RSH-CAM agree that this defect can turn positive (a donor level), and that it is stable at a charge of +2, +1 and 0. A level counts here however deep it is, and needn't dope the crystal. Further charges may be stable in each. Of the levels that can be compared, (+2/+1) differs most: r²SCAN, HSE06 and DD-RSH-CAM put it 43%, 44% and 51% of the way up their gaps, and differ by 8% of the gap. These results aren't independent: each hybrid starts from r²SCAN's structures and spins and tries no other charge, and r²SCAN takes HSE06's band edges.", "Across a series of dopants on Ga's site in this crystal, r²SCAN and HSE06 agree on the trend of the levels that both give as values. Among 8 dopants, 25 pairs of those levels have the same charges and lie at least 5% of the gap apart in some functional, and both put 25 of these pairs in the same order. That leaves out any level that one of them doesn't settle, on which they may agree less. On whether a dopant can turn positive, negative, both or neither anywhere in the gap, they agree for 9 of the 10 whose stable charges both give. DD-RSH-CAM has too few of those levels to be compared."]}, "run_times": {"this_property": ["Our DFT code, r²SCAN single point (10 atoms, 96 k-points): 14 s on 4 vCPUs (Intel Xeon).", "Our DFT code, HSE06 single point with band energies (10 atoms, 72 k-points, bands at 5 k-points): 32 s on 16 vCPUs (Intel Xeon).", "Our DFT code, r²SCAN single point with band energies (10 atoms, 200 k-points, bands at 4 k-points): 5 s on 4 vCPUs (Intel Xeon).", "Our DFT code, r²SCAN DFPT Γ-point phonons, permittivity and Born charges with their ground state (10 atoms, 96 k-points, further k-points of its own for the field's response): 20 s on 16 vCPUs (Intel Xeon).", "pydefect, finite-size charge corrections, 19 runs: 2 to 3 s each on 4 vCPUs (AMD EPYC), summing to 48 s.", "Its runs, timed or not, include those on the perfect crystal, and any on an element, but not those behind its hull of competing phases."]}}